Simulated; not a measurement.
{"formula": "VP", "space_group": "Pnma", "property": "Bader charges", "method": {"name": "r²SCAN, with Bader's analysis of the density", "program": "our DFT code", "known_error": "In our tests on over 100 crystals, our DFT code's and VASP's mean charges of an element differed by 0.01 e in the median, and by about 0.3 e at most, in perchlorates, where our DFT code's match a calculation with all the electrons."}, "notes": ["A Bader charge is not an oxidation state: in a salt it's usually smaller, and in an alloy it also counts how the atoms share the space.", "Our own script averages the atoms' charges, and gives any maximum of the density on a bond between two like atoms of a non-metal or metalloid to those atoms.", "Electrons between the atoms, as in an electride, count as an atom's unless the density has a maximum there."], "caution": "The crystal's structure or ground state is in some doubt; see the notes after the results.", "structure": {"cell": {"a": 5.541, "b": 3.2, "c": 6.109}, "sites": [["V", "4c", 0.0053, 0.25, 0.1912], ["P", "4c", 0.1915, 0.25, 0.5691]], "relaxed_in": "r²SCAN", "starting_structure": "a calculated one from the Alexandria database"}, "values": {"mean_charges_e": {"V": 1.14, "P": -1.14}, "mean_basin_volumes_Å3": {"V": 9.6, "P": 17.5}}, "ground_state": {"method": "r²SCAN", "program": "our DFT code", "energy_above_hull_meV_per_atom": 39, "magnetic_order": "antiferromagnetic"}, "notes_on_the_results": {"notes": ["The remaining notes are on the crystal's structure and ground state.", "The crystal lies 39 meV per atom above another structure of this formula, a measured one (COD 1539250) in space group P6_3/mmc.", "DFT often gives a metal weak moments that the real one lacks, so this one's may not be real."]}, "run_times": {"this_property": ["Our DFT code, r²SCAN single point with Bader charges (8 atoms, 792 k-points, spin-polarised): 85 s on 16 vCPUs (Intel Xeon)."]}}